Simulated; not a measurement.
{"material": "amorphous Sn₇₉Si₁₄Ga₇ oxide", "family": "amorphous oxide semiconductors", "design": {"base": "Sn", "second": "Si", "second_percent": 14, "third": "Ga", "third_percent": 7, "fourth": null, "fourth_percent": 0}, "nominal_atomic_percent": {"Ga": 2.36, "O": 66.27, "Si": 4.72, "Sn": 26.64}, "method": "One cell of this glass, which learned potentials quenched from the melt and DFT then relaxed. One cell's values scatter about the glass's. Springs kept the hot anions from pairing. So fast a quench leaves more disorder than a real glass has, and the composition may really crystallise or unmix. VASP then calculated the cells in r²SCAN+rVV10 at one k-point, without spin. A cell counts as relaxed if no force is over 0.15 eV/Å. A learned potential proposes how the ions follow a strain or a field, and directions in which it slides are pinned. That can leave one cell's modulus a fifth too high. The moduli are Voigt's averages, an upper bound. Neighbours are counted within 1.32 times the cation's usual distance to its three nearest anions, and their means are over the cations. The mean bond length averages each kind of bond's median. The formation energy is from the elements' crystals and molecules, whose runs had their own cutoff and k-meshes, with no correction. The electrons' responses are plain r²SCAN's. The spectrum is of independent electrons on a finer mesh, with the empty bands raised by HSE06's shift. Tauc's line is fitted where α is 30,000 to 200,000 per cm, and no gap is given where it ends well below the cells' lowest transitions. The index is at 633 nm, from ε∞ in a finite field, with that spectrum's dispersion.", "check_against_measurements": {"summary": "Against measurements on dense films and bulk glasses of oxides and oxynitrides, this method's mean error, and its root-mean-square error in a change, were: density 1% low and 5% (45 cases); Young's modulus 18% low and 21% (29 cases); index 1% high and 3% (34 cases); dielectric constant κ 3% low and 37% (76 cases); Tauc gap 13% low and 23% (31 cases, and 1 with no value). Over amorphous materials of all sorts, they were 1% high and 2% for 50 bond lengths, and 1% high and 13% for 53 coordination numbers. No formation energy or thermal conductivity was compared.", "properties": {"density": {"bar": "met", "least_change_taken_as_resolved": "12%"}, "Young's modulus": {"bar": "missed, with an error in a change of 21% (23% among films), against a bar of 11% and 64% for predicting no change", "least_change_taken_as_resolved": "26%"}, "refractive index": {"bar": "missed, with an error in a change of 4.1% among films, against a bar of 3.5% and 19% for predicting no change", "least_change_taken_as_resolved": "7%"}, "dielectric constant κ": {"bar": "missed, with an error in a change of 37% (45% among films), against a bar of 15% and 90% for predicting no change", "least_change_taken_as_resolved": "57%"}, "mean bond length": {"bar": "missed, with an error in a change of 2.7% among films, against a bar of 2% and 22% for predicting no change", "least_change_taken_as_resolved": "4%"}, "mean coordination number": {"bar": "missed, with an error in a change of 13% (15% among films), against a bar of 10% and 69% for predicting no change", "least_change_taken_as_resolved": "17%"}}}, "atoms_in_the_cell": {"Ga": 2, "O": 67, "Si": 5, "Sn": 27}, "density_g_per_cm3": 5.864, "youngs_modulus_gpa": 117.648, "mean_coordination": 5.441, "mean_bond_length_angstrom": 2.01, "formation_energy_ev_per_atom": -1.876, "bulk_modulus_gpa": 104.377, "shear_modulus_gpa": 44.83, "failures": [], "structure_from_the_learned_potential": {"cubic_cell_side_angstrom": 10.926, "positions_angstrom": {"Ga": [[9.094, 10.074, 1.168], [9.589, 4.622, 5.552]], "O": [[2.44, 3.971, 9.572], [0.582, 8.419, 8.798], [7.544, 6.546, 0.153], [9.782, 9.766, 5.082], [4.23, 10.134, 0.2], [9.405, 4.675, 10.208], [5.878, 10.708, 8.852], [0.384, 1.952, 0.045], [1.074, 4.404, 0.823], [0.336, 3.884, 6.32], [0.108, 2.31, 8.597], [5.446, 4.224, 9.397], [9.994, 0.272, 2.741], [10.662, 9.745, 0.074], [3.502, 8.84, 8.682], [3.533, 10.695, 7.087], [9.973, 7.201, 10.273], [5.66, 6.465, 2.383], [1.489, 7.697, 0.27], [2.692, 9.02, 2.186], [7.376, 5.907, 8.297], [0.934, 7.886, 6.416], [8.768, 8.779, 2.383], [8.663, 0.917, 0.746], [5.655, 1.63, 0.326], [3.155, 2.047, 4.556], [1.786, 10.645, 9.268], [4.078, 4.905, 3.729], [9.517, 5.957, 1.668], [3.802, 1.773, 8.983], [4.636, 0.576, 3.007], [9.037, 10.843, 9.071], [0.414, 1.676, 5.208], [6.417, 3.513, 6.588], [1.628, 0.636, 2.651], [7.302, 7.723, 4.76], [1.692, 3.897, 3.246], [8.877, 8.231, 7.75], [6.096, 8.957, 2.739], [0.687, 5.501, 8.508], [1.979, 10.116, 5.136], [2.285, 5.433, 5.866], [7.731, 2.241, 9.177], [0.113, 10.803, 7.366], [3.325, 7.479, 4.167], [7.368, 3.073, 2.016], [1.105, 6.994, 2.749], [5.803, 8.128, 7.731], [9.252, 6.285, 6.273], [3.274, 6.308, 1.498], [10.399, 3.101, 2.397], [3.499, 3.567, 6.672], [7.433, 9.674, 0.174], [3.928, 6.354, 8.286], [4.878, 9.413, 5.185], [4.679, 4.021, 1.366], [3.118, 1.941, 0.965], [8.946, 3.794, 7.231], [7.43, 9.761, 6.166], [8.612, 1.086, 6.545], [5.173, 7.651, 10.386], [10.787, 5.601, 4.394], [5.567, 0.898, 5.993], [5.64, 6.165, 5.665], [7.556, 0.676, 3.801], [5.797, 2.928, 4.182], [8.786, 3.107, 4.645]], "Si": [[0.247, 8.295, 10.399], [4.407, 5.405, 2.233], [9.051, 6.039, 0.141], [2.264, 7.562, 1.699], [4.643, 7.65, 8.885]], "Sn": [[2.633, 4.998, 7.867], [7.172, 2.008, 5.402], [3.836, 0.28, 4.991], [0.105, 5.099, 2.484], [7.234, 0.651, 10.206], [7.331, 7.039, 6.715], [0.365, 10.88, 4.209], [7.936, 9.535, 4.017], [1.869, 3.36, 5.176], [1.801, 9.58, 7.381], [10.445, 6.967, 7.763], [10.183, 2.246, 6.82], [5.58, 2.318, 2.258], [4.251, 3.046, 10.372], [0.344, 3.879, 9.933], [3.836, 10.825, 9.35], [3.275, 10.849, 1.693], [4.952, 4.294, 5.426], [8.823, 1.945, 2.603], [9.152, 10.115, 7.112], [1.567, 6.885, 4.758], [10.905, 0.517, 9.614], [5.291, 7.638, 4.14], [5.647, 10.039, 6.975], [6.493, 8.018, 0.938], [1.335, 2.483, 1.766], [7.197, 3.961, 8.455]]}}, "structure_relaxed_by_dft": {"cubic_cell_side_angstrom": 10.887, "positions_angstrom": {"Ga": [[9.053, 10.01, 1.185], [9.59, 4.6, 5.56]], "O": [[2.412, 3.932, 9.51], [0.52, 8.406, 8.772], [7.456, 6.521, 0.17], [9.762, 9.723, 5.064], [4.261, 10.114, 0.156], [9.279, 4.619, 10.16], [5.862, 10.645, 8.819], [0.281, 1.956, 0.087], [1.032, 4.419, 0.779], [0.452, 3.863, 6.337], [0.136, 2.279, 8.58], [5.552, 4.253, 9.472], [9.963, 0.254, 2.721], [10.618, 9.677, 0.114], [3.43, 8.793, 8.616], [3.489, 10.687, 7.061], [9.894, 7.139, 10.217], [5.597, 6.431, 2.385], [1.46, 7.602, 0.248], [2.682, 9.002, 2.095], [7.514, 5.903, 8.292], [0.897, 7.855, 6.418], [8.745, 8.708, 2.406], [8.61, 0.899, 0.757], [5.652, 1.632, 0.338], [3.183, 2.055, 4.487], [1.775, 10.634, 9.286], [4.065, 4.868, 3.783], [9.447, 5.911, 1.659], [3.923, 1.813, 8.883], [4.642, 0.577, 2.97], [9.015, 10.762, 9.054], [0.454, 1.678, 5.14], [6.46, 3.52, 6.627], [1.638, 0.642, 2.616], [7.251, 7.713, 4.751], [1.74, 3.926, 3.167], [8.785, 8.222, 7.718], [6.035, 8.94, 2.711], [0.628, 5.49, 8.499], [1.984, 10.04, 5.085], [2.31, 5.477, 5.832], [7.755, 2.188, 9.137], [0.134, 10.78, 7.321], [3.287, 7.459, 4.066], [7.382, 3.109, 1.998], [1.046, 7.023, 2.734], [5.753, 8.085, 7.709], [9.212, 6.295, 6.197], [3.203, 6.228, 1.516], [10.388, 3.094, 2.441], [3.477, 3.553, 6.634], [7.396, 9.609, 0.171], [3.89, 6.28, 8.246], [4.832, 9.367, 5.179], [4.619, 3.97, 1.41], [3.055, 1.913, 0.839], [9.026, 3.783, 7.253], [7.398, 9.783, 6.127], [8.629, 1.098, 6.535], [5.063, 7.602, 10.353], [10.791, 5.546, 4.388], [5.546, 0.906, 5.969], [5.619, 6.148, 5.675], [7.534, 0.692, 3.786], [5.83, 2.94, 4.192], [8.79, 3.096, 4.652]], "Si": [[0.214, 8.234, 10.373], [4.35, 5.358, 2.271], [8.952, 5.996, 0.138], [2.241, 7.525, 1.684], [4.568, 7.601, 8.837]], "Sn": [[2.546, 4.968, 7.807], [7.178, 2.003, 5.42], [3.819, 0.283, 4.958], [0.101, 5.098, 2.463], [7.195, 0.628, 10.177], [7.283, 7.006, 6.698], [0.385, 10.826, 4.171], [7.91, 9.507, 4.011], [1.922, 3.397, 5.09], [1.78, 9.531, 7.378], [10.32, 6.932, 7.772], [10.237, 2.219, 6.777], [5.611, 2.322, 2.269], [4.259, 3.073, 10.32], [0.295, 3.863, 9.882], [3.812, 10.832, 9.286], [3.287, 10.83, 1.642], [4.978, 4.269, 5.465], [8.81, 1.941, 2.59], [9.128, 10.088, 7.086], [1.537, 6.911, 4.742], [10.846, 0.509, 9.625], [5.255, 7.612, 4.122], [5.617, 10.006, 6.948], [6.389, 7.996, 0.915], [1.335, 2.485, 1.734], [7.288, 3.959, 8.505]]}}, "run_times": ["melt and quench on the learned potential PET-MAD-S 1.6 (with VASP's single points, to correct its pressure), 6 runs (100 to 101 atoms): 3,006 to 4,863 s each on 16 vCPUs (AMD EPYC, Intel Xeon).", "r²SCAN+rVV10 relaxation in VASP, 6 runs (100 to 101 atoms): 607 to 1,499 s each on 16 vCPUs (AMD EPYC, Intel Xeon).", "r²SCAN response to a field in VASP, 4 runs (100 to 101 atoms): 1,355 to 2,731 s each on 16 vCPUs (AMD EPYC, Intel Xeon).", "r²SCAN+rVV10 force constants in VASP, 4 runs (100 to 101 atoms): 813 to 2,147 s each on 16 vCPUs (AMD EPYC).", "r²SCAN+rVV10 elastic constants in VASP, 6 runs (100 to 101 atoms): 1,994 to 3,721 s each on 16 vCPUs (AMD EPYC, Intel Xeon).", "HSE06 levels in VASP, 4 runs (100 to 101 atoms): 216 to 385 s each on 16 vCPUs (AMD EPYC, Intel Xeon).", "r²SCAN optical spectrum in VASP, 4 runs (100 to 101 atoms): 1,500 to 2,980 s each on 16 vCPUs (AMD EPYC, Intel Xeon).", "r²SCAN response to a field in VASP (again, by damped steps, as the Born charges had missed their sum rule) (101 atoms): 7,799 s on 16 vCPUs (AMD EPYC)."]}